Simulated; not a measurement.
{"formula": "NaCmF4", "space_group": "P3", "property": "relaxed structure and formation energy", "method": {"name": "r²SCAN", "program": "dft", "known_error": "On compounds of Pa to Cm in our tests, with or without rVV10, it missed over 50 measured formation enthalpies by 0.07 to 0.08 eV per atom and 147 volumes by 2.2% on average."}, "notes": ["DFT took every step of the relaxation. No distortion of lower symmetry was looked for, except any that an order of spins or orbitals brings, so the crystal may be unstable against one.", "The values with spin–orbit coupling rest on a further run, with no atom moved and the spins started along c. All the others leave it out. With Pa to Cm we haven't tested the coupling's effect on the formation energy against measurement, and it can differ much between functionals and between programs.", "The hull is built from a list of measured and predicted phases of these elements, in the same method. Most of those were relaxed by a learned potential and then loosely by DFT, which in a few left the potential's cell as it was.", "In our tests the cohesive energies of Th to Cm missed by up to 1 eV per atom.", "The density takes Cm's mass number as 247.", "A label such as Na1 counts that element's sites, in the structure's order.", "The formation energy is relative to bcc Na, antiferromagnetic distorted double hcp Cm and F₂ molecules.", "Nearly all the compounds of Cm from which the hull is built are copies of like elements' compounds, so a missing competing phase is likelier than usual.", "Curium has no stable isotope, so this crystal is radioactive.", "The gap of a halide in r²SCAN is typically 25 to 35% too narrow, by our tests.", "With spin–orbit coupling a gap in r²SCAN is usually too narrow, so it needn't be nearer the real one than the gap without.", "r²SCAN can choose the wrong magnetic order, or give one to a crystal that really has none."], "caution": "Some of these results are doubtful; see the notes after them.", "structure": {"cell": {"a": 6.07, "c": 7.401}, "sites": [["Na", "1a", 0, 0, 0], ["Na", "1a", 0, 0, 0.4962], ["Na", "1b", "1/3", "2/3", 0.1088], ["Cm", "1b", "1/3", "2/3", 0.6065], ["Cm", "1c", "2/3", "1/3", 0.3417], ["Cm", "1c", "2/3", "1/3", 0.856], ["F", "3d", 0.0748, 0.3753, 0.8388], ["F", "3d", 0.0763, 0.3793, 0.3696], ["F", "3d", 0.3951, 0.3079, 0.6002], ["F", "3d", 0.3947, 0.3045, 0.0997]], "relaxed_in": "r²SCAN", "before_relaxation": {"source": "a guess, made by putting other elements into another crystal's structure, with its cell estimated from like compounds, by learned potentials and a fit to DFT's volumes", "space_group": "P3", "cell": {"a": 6.053, "c": 7.468}, "sites": [["Na", "1a", 0, 0, 0], ["Na", "1a", 0, 0, 0.492], ["Na", "1b", "1/3", "2/3", 0.1107], ["Cm", "1b", "1/3", "2/3", 0.6108], ["Cm", "1c", "2/3", "1/3", 0.3473], ["Cm", "1c", "2/3", "1/3", 0.86], ["F", "3d", 0.0731, 0.3795, 0.8415], ["F", "3d", 0.0744, 0.3825, 0.3756], ["F", "3d", 0.3954, 0.3092, 0.6047], ["F", "3d", 0.3958, 0.3002, 0.1043]]}}, "values": {"formation_energy_eV_per_atom": -3.856, "energy_above_hull_meV_per_atom": 0, "cohesive_energy_eV_per_atom": 5.25, "band_gap_eV": 4.88, "gap_is_direct": false, "least_direct_gap_eV": 4.93, "density_g_per_cm3": 7.3, "volume_Å3_per_atom": 13.12, "magnetic_order": "ferrimagnetic", "kind_of_order_is_decided_in_this_method": false, "net_moment_μB_per_formula_unit": 2.33, "formation_energy_with_spin_orbit_eV_per_atom": -3.838, "band_gap_with_spin_orbit_eV": 3.9, "dimensions_of_bonding": 3, "is_polar": true, "nearest_neighbours_Å": {"Na–F": 2.3, "Cm–F": 2.36}, "neighbours": {"Na1": "6 F (3 at 2.30 and 3 at 2.41 Å)", "Na2": "6 F at 2.31 Å", "Na3": "9 F (3 at 2.41, 3 at 2.55 and 3 at 2.61 Å) [NaF₉ tricapped trigonal prism]", "Cm1, Cm2 and Cm3": "9 F at 2.36 to 2.48 Å [CmF₉ tricapped trigonal prism]", "F1 and F4": "2 Cm at 2.36 to 2.40 Å and 2 Na at 2.30 to 2.61 Å", "F2": "2 Na at 2.31 and 2.55 Å and 2 Cm at 2.37 and 2.41 Å", "F3": "1 Na at 2.31 Å and 3 Cm (1 at 2.39, 1 at 2.46 and 1 at 2.48 Å)"}, "shortest_distances_of_other_pairs_Å": {"Cm–Cm": 3.59, "Na–Na": 3.6, "Na–Cm": 3.6}, "lowest_mixture_of_other_formulas": [{"formula": "CmF3", "space_group": "Pnma", "share_of_atoms": 0.667, "formation_energy_eV_per_atom": -4.27, "structure_is_by_analogy": true}, {"formula": "NaF", "space_group": "Fm-3m", "share_of_atoms": 0.333, "formation_energy_eV_per_atom": -2.951, "structure_is_from": "the Materials Project"}], "energy_above_that_mixture_meV_per_atom": -26}, "notes_on_the_results": {"notes": ["Through its 6 F, Na1 shares edges with 3 Na and 3 Cm, and corners with 6 Cm. Through its 6 F, Na2 shares edges with 6 Cm, and corners with 3 Na (Na–F–Na 138°) and 3 Cm. Through its 9 F, Na3 shares faces with 2 Cm, edges with 3 Na and 6 Cm, and corners with 3 Na. Through its 9 F, Cm1 shares faces with 2 Na, edges with 3 Na and 6 Cm, and corners with 3 Na. Through their 9 F, Cm2 and Cm3 each share faces with 2 Cm, edges with 6 Na and 3 Cm, and corners with 3 Na.", "Another structure of this formula, one built by analogy with a form of NaSmF₄, in space group P1, is level with the crystal, and has nearly the same volume.", "The relaxed crystal is itself among the listed phases, one built by analogy with a form of NaYF₄.", "The magnetic order is undecided, since the lowest states are too close to rank with confidence.", "The band gap runs from the top of the valence bands at a point near k = (0.14, 0.24, 0.44) in the majority spin to the bottom of the conduction bands at A in the other. The least direct gap within one spin lies at A. Here k is in the reciprocal axes of the conventional cell."]}, "run_times": {"relaxation_and_ground_state": ["r²SCAN single point, 6 runs (18 atoms, spin-polarised): from 38 s (36 k-points, light settings) to 98 s (36 k-points) on 4 vCPUs (Intel Xeon), summing to 6.5 min.", "r²SCAN single point, 16 runs (spin-polarised): from 12 s (36 atoms, 32 k-points, light settings) to 85 s (36 atoms, 72 k-points) on 16 vCPUs, summing to 10 min.", "r²SCAN relaxation (18 atoms, 36 k-points, spin-polarised, 7 steps): 56 s on 16 vCPUs (Intel Xeon).", "r²SCAN single point with band energies, 2 runs (18 atoms, 144 k-points, spin-polarised): 59 s (bands at 25 k-points) and 95 s (bands at 75 k-points) on 16 vCPUs (Intel Xeon).", "r²SCAN single point with band energies (18 atoms, 24 k-points, bands at 12 k-points, spin-polarised): 76 s on 4 vCPUs (Intel Xeon).", "r²SCAN+SOC single point with band energies, 2 runs (18 atoms, 24 k-points): 2.2 min (bands at 12 k-points) and 9.4 min (with a search for the band edges over many further k-points) on 16 vCPUs (Intel Xeon).", "Together these used 7.3 vCPU-hours."]}}